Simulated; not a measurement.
{"formula": "C3H4N9O3Rb", "space_group": "P-1", "property": "electric field gradients and quadrupole couplings", "method": {"name": "r²SCAN+rVV10", "program": "dft", "known_error": "In our tests on 74 crystals, 83 quadrupole couplings of various elements lay typically 10% from the measured ones, and within 25% four times in five, though small ones can be far off."}, "notes": ["The gradients are for atoms at rest. Vzz is the tensor's principal value of largest size. A coupling is the size of eQVzz/h, for the isotope's tabulated quadrupole moment Q (Stone, IAEA, INDC(NDS)-0833, 2021). A site's number counts its element's sites in the structure's order.", "Our tests had no ²H, and no ¹⁴N in a molecule. Where water or a CH₃, NH₃ or NH₄ group turns, a measured coupling is an average, and can be far smaller.", "The remaining notes are on the crystal's structure and ground state.", "The gap in r²SCAN+rVV10 is typically 20 to 30% too narrow, by our tests."], "caution": "Some of these results are doubtful; see the notes after them.", "structure": {"cell": {"a": 7.255, "b": 7.421, "c": 18.232, "alpha": 78.15, "beta": 85.52, "gamma": 71.44}, "sites": [["Rb", "2i", 0.1266, 0.1864, 0.4243], ["Rb", "2i", 0.2174, 0.6594, 0.995], ["C", "2i", 0.0082, 0.7026, 0.7849], ["C", "2i", 0.1955, 0.6359, 0.2467], ["C", "2i", 0.3608, 0.5241, 0.2976], ["C", "2i", 0.3795, 0.1672, 0.6703], ["C", "2i", 0.3997, 0.1626, 0.8593], ["C", "2i", 0.4372, 0.976, 0.0949], ["O", "2i", 0.023, 0.9713, 0.7017], ["O", "2i", 0.1339, 0.3547, 0.5909], ["O", "2i", 0.1464, 0.9149, 0.8124], ["O", "2i", 0.2125, 0.7712, 0.4794], ["O", "2i", 0.3777, 0.1398, 0.5491], ["O", "2i", 0.491, 0.4455, 0.1228], ["N", "2i", 0.0383, 0.5483, 0.1511], ["N", "2i", 0.037, 0.5879, 0.8525], ["N", "2i", 0.0815, 0.3542, 0.2622], ["N", "2i", 0.0636, 0.8756, 0.7648], ["N", "2i", 0.108, 0.5091, 0.2199], ["N", "2i", 0.175, 0.094, 0.0351], ["N", "2i", 0.2627, 0.2275, 0.0251], ["N", "2i", 0.2811, 0.9338, 0.0795], ["N", "2i", 0.29, 0.2261, 0.598], ["N", "2i", 0.2962, 0.2405, 0.7294], ["N", "2i", 0.3537, 0.521, 0.3713], ["N", "2i", 0.3619, 0.6546, 0.661], ["N", "2i", 0.42, 0.9867, 0.2446], ["N", "2i", 0.4301, 0.1564, 0.0625], ["N", "2i", 0.4261, 0.1405, 0.7806], ["N", "2i", 0.4492, 0.9704, 0.3159], ["N", "2i", 0.4694, 0.5922, 0.6046], ["N", "2i", 0.4654, 0.5832, 0.7238], ["H", "2i", 0.0818, 0.7297, 0.2769], ["H", "2i", 0.2368, 0.7217, 0.1957], ["H", "2i", 0.2389, 0.6889, 0.4419], ["H", "2i", 0.3174, 0.7069, 0.5156], ["H", "2i", 0.2614, 0.1392, 0.8783], ["H", "2i", 0.3907, 0.3111, 0.8612], ["H", "2i", 0.4772, 0.3287, 0.1098], ["H", "2i", 0.4678, 0.591, 0.8249]], "relaxed_in": "r²SCAN+rVV10", "starting_structure": "a measured one from the Crystallography Open Database"}, "values": {"sites": {"Rb1": {"Vzz_1e21_V_per_m2": 2.82, "asymmetry": 0.83, "isotope": "87Rb", "quadrupole_coupling_size_MHz": 9.09, "highest_NQR_line_MHz": 5.04}, "Rb2": {"Vzz_1e21_V_per_m2": -3.4, "asymmetry": 0.81, "isotope": "87Rb", "quadrupole_coupling_size_MHz": 11.0, "highest_NQR_line_MHz": 6.05}, "C1": {"Vzz_1e21_V_per_m2": 1.14, "asymmetry": 0.11}, "C2": {"Vzz_1e21_V_per_m2": 4.39, "asymmetry": 0.39}, "C3": {"Vzz_1e21_V_per_m2": 0.85, "asymmetry": 0.72}, "C4": {"Vzz_1e21_V_per_m2": 1.1, "asymmetry": 0.06}, "C5": {"Vzz_1e21_V_per_m2": 4.45, "asymmetry": 0.27}, "C6": {"Vzz_1e21_V_per_m2": 0.86, "asymmetry": 0.74}, "O1": {"Vzz_1e21_V_per_m2": -22.2, "asymmetry": 0.66, "isotope": "17O", "quadrupole_coupling_size_MHz": 13.7, "highest_NQR_line_MHz": 3.84}, "O2": {"Vzz_1e21_V_per_m2": -22.5, "asymmetry": 0.64, "isotope": "17O", "quadrupole_coupling_size_MHz": 13.9, "highest_NQR_line_MHz": 3.91}, "O3": {"Vzz_1e21_V_per_m2": -22.6, "asymmetry": 0.64, "isotope": "17O", "quadrupole_coupling_size_MHz": 14.0, "highest_NQR_line_MHz": 3.92}, "O4": {"Vzz_1e21_V_per_m2": -13.7, "asymmetry": 0.81, "isotope": "17O", "quadrupole_coupling_size_MHz": 8.48, "highest_NQR_line_MHz": 2.32}, "O5": {"Vzz_1e21_V_per_m2": -22.5, "asymmetry": 0.63, "isotope": "17O", "quadrupole_coupling_size_MHz": 13.9, "highest_NQR_line_MHz": 3.92}, "O6": {"Vzz_1e21_V_per_m2": -13.4, "asymmetry": 0.81, "isotope": "17O", "quadrupole_coupling_size_MHz": 8.29, "highest_NQR_line_MHz": 2.26}, "N1": {"Vzz_1e21_V_per_m2": -9.13, "asymmetry": 0.63, "Vzz_axis": "at 47° to its shortest bond (to N)", "isotope": "14N", "quadrupole_coupling_size_MHz": 4.51, "highest_NQR_line_MHz": 4.09}, "N2": {"Vzz_1e21_V_per_m2": -9.64, "asymmetry": 0.18, "Vzz_axis": "at 63° to its shortest bond (to N)", "isotope": "14N", "quadrupole_coupling_size_MHz": 4.77, "highest_NQR_line_MHz": 3.79}, "N3": {"Vzz_1e21_V_per_m2": -9.12, "asymmetry": 0.4, "Vzz_axis": "at 65° to its shortest bond (to N)", "isotope": "14N", "quadrupole_coupling_size_MHz": 4.51, "highest_NQR_line_MHz": 3.83}, "N4": {"Vzz_1e21_V_per_m2": -1.4, "asymmetry": 0.58, "Vzz_axis": "at 62° to its shortest bond (to O)", "isotope": "14N", "quadrupole_coupling_size_MHz": 0.691, "highest_NQR_line_MHz": 0.618}, "N5": {"Vzz_1e21_V_per_m2": -4.89, "asymmetry": 0.97, "Vzz_axis": "at 89° to its shortest bond (to N)", "isotope": "14N", "quadrupole_coupling_size_MHz": 2.42, "highest_NQR_line_MHz": 2.4}, "N6": {"Vzz_1e21_V_per_m2": -8.96, "asymmetry": 0.48, "Vzz_axis": "at 54° to its shortest bond (to N)", "isotope": "14N", "quadrupole_coupling_size_MHz": 4.43, "highest_NQR_line_MHz": 3.85}, "N7": {"Vzz_1e21_V_per_m2": -8.7, "asymmetry": 0.54, "Vzz_axis": "at 52° to its shortest bond (to N)", "isotope": "14N", "quadrupole_coupling_size_MHz": 4.3, "highest_NQR_line_MHz": 3.8}, "N8": {"Vzz_1e21_V_per_m2": -8.53, "asymmetry": 0.32, "Vzz_axis": "at 41° to its shortest bond (to C)", "isotope": "14N", "quadrupole_coupling_size_MHz": 4.22, "highest_NQR_line_MHz": 3.5}, "N9": {"Vzz_1e21_V_per_m2": -1.38, "asymmetry": 0.38, "Vzz_axis": "at 62° to its shortest bond (to O)", "isotope": "14N", "quadrupole_coupling_size_MHz": 0.681, "highest_NQR_line_MHz": 0.576}, "N10": {"Vzz_1e21_V_per_m2": -9.14, "asymmetry": 0.4, "Vzz_axis": "at 65° to its shortest bond (to N)", "isotope": "14N", "quadrupole_coupling_size_MHz": 4.52, "highest_NQR_line_MHz": 3.84}, "N11": {"Vzz_1e21_V_per_m2": -8.04, "asymmetry": 0.38, "Vzz_axis": "at 41° to its shortest bond (to C)", "isotope": "14N", "quadrupole_coupling_size_MHz": 3.98, "highest_NQR_line_MHz": 3.36}, "N12": {"Vzz_1e21_V_per_m2": -9.16, "asymmetry": 0.45, "Vzz_axis": "at 52° to its shortest bond (to N)", "isotope": "14N", "quadrupole_coupling_size_MHz": 4.53, "highest_NQR_line_MHz": 3.9}, "N13": {"Vzz_1e21_V_per_m2": -9.24, "asymmetry": 0.59, "Vzz_axis": "at 47° to its shortest bond (to N)", "isotope": "14N", "quadrupole_coupling_size_MHz": 4.57, "highest_NQR_line_MHz": 4.1}, "N14": {"Vzz_1e21_V_per_m2": -7.66, "asymmetry": 0.46, "Vzz_axis": "at 40° to its shortest bond (to C)", "isotope": "14N", "quadrupole_coupling_size_MHz": 3.79, "highest_NQR_line_MHz": 3.27}, "N15": {"Vzz_1e21_V_per_m2": -4.88, "asymmetry": 1.0, "isotope": "14N", "quadrupole_coupling_size_MHz": 2.41, "highest_NQR_line_MHz": 2.41}, "N16": {"Vzz_1e21_V_per_m2": -9.51, "asymmetry": 0.2, "Vzz_axis": "at 63° to its shortest bond (to N)", "isotope": "14N", "quadrupole_coupling_size_MHz": 4.7, "highest_NQR_line_MHz": 3.75}, "N17": {"Vzz_1e21_V_per_m2": -8.43, "asymmetry": 0.56, "Vzz_axis": "at 53° to its shortest bond (to N)", "isotope": "14N", "quadrupole_coupling_size_MHz": 4.16, "highest_NQR_line_MHz": 3.71}, "N18": {"Vzz_1e21_V_per_m2": -7.81, "asymmetry": 0.44, "Vzz_axis": "at 41° to its shortest bond (to C)", "isotope": "14N", "quadrupole_coupling_size_MHz": 3.86, "highest_NQR_line_MHz": 3.32}, "H1": {"Vzz_1e21_V_per_m2": 2.6, "asymmetry": 0.06, "isotope": "2H", "quadrupole_coupling_size_MHz": 0.18, "highest_NQR_line_MHz": 0.138}, "H2": {"Vzz_1e21_V_per_m2": 2.52, "asymmetry": 0.09, "isotope": "2H", "quadrupole_coupling_size_MHz": 0.174, "highest_NQR_line_MHz": 0.134}, "H3": {"Vzz_1e21_V_per_m2": 3.58, "asymmetry": 0.13, "isotope": "2H", "quadrupole_coupling_size_MHz": 0.248, "highest_NQR_line_MHz": 0.194}, "H4": {"Vzz_1e21_V_per_m2": 3.51, "asymmetry": 0.13, "isotope": "2H", "quadrupole_coupling_size_MHz": 0.243, "highest_NQR_line_MHz": 0.19}, "H5": {"Vzz_1e21_V_per_m2": 2.66, "asymmetry": 0.07, "isotope": "2H", "quadrupole_coupling_size_MHz": 0.184, "highest_NQR_line_MHz": 0.141}, "H6": {"Vzz_1e21_V_per_m2": 2.59, "asymmetry": 0.07, "isotope": "2H", "quadrupole_coupling_size_MHz": 0.179, "highest_NQR_line_MHz": 0.137}, "H7": {"Vzz_1e21_V_per_m2": 3.39, "asymmetry": 0.12, "isotope": "2H", "quadrupole_coupling_size_MHz": 0.234, "highest_NQR_line_MHz": 0.183}, "H8": {"Vzz_1e21_V_per_m2": 3.45, "asymmetry": 0.12, "isotope": "2H", "quadrupole_coupling_size_MHz": 0.238, "highest_NQR_line_MHz": 0.186}}}, "ground_state": {"method": "r²SCAN+rVV10", "program": "dft", "energy_above_hull_meV_per_atom": 449, "magnetic_order": "none"}, "notes_on_the_results": {"notes": ["By Löwdin's projections, N13's p orbital along the axis of Vzz holds 1.47 electrons, and the two across it 1.05 each on average; N16's p orbital along the axis of Vzz holds 1.54 electrons, and the two across it 1.08 each on average; N2's p orbital along the axis of Vzz holds 1.54 electrons, and the two across it 1.08 each on average. These counts move charge from anions to cations, so they compare only between sites with like neighbours, and to about 0.03 electron. In our tests such counts followed large changes of a gradient, but not always those of about 10%.", "Where the asymmetry is near 1, Vzz's sign and axis say little.", "The remaining notes are on the crystal's structure and ground state.", "Its volume ends 6% smaller than in the measured structure from which it began."]}, "run_times": {"this_property": ["r²SCAN+rVV10 single point with electric field gradients (80 atoms, 50 k-points): 48 s on 16 vCPUs (AMD EPYC).", "r²SCAN+rVV10 single point (80 atoms, 50 k-points): 90 s on 16 vCPUs (AMD EPYC).", "Together these used 37 vCPU-minutes."]}}